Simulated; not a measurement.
{"formula": "Ta2AlC", "space_group": "P6_3/mmc", "property": "relaxed structure and ground state", "method": {"name": "revPBE+D3", "program": "dft", "in_general": "The crystal is relaxed with density functional theory in a plane-wave PAW code, using revPBE+D3, with spin. That is revPBE, a GGA functional, with the D3(BJ) correction for dispersion forces. DFT starts from a learned potential's guess (PET-MAD or PET-OMat) where that lies near the starting structure, and from the starting structure too where the guess goes far. A few collinear magnetic orders are tried wherever a moment survives, and the relaxation keeps the starting symmetry unless such an order lowers it. All this is at 0 K, for perfectly ordered crystals, without zero-point energy, spin–orbit coupling or a Hubbard U."}, "values": {"volume_Å3_per_atom": 13.9, "density_g_per_cm3": 11.97, "formation_energy_eV_per_atom": -0.559, "band_gap_eV": 0.0, "magnetic_order": "none"}, "structure": {"cell": {"a": 3.052, "c": 13.786}, "sites": [["Ta", "4f", "1/3", "2/3", 0.5914], ["Al", "2c", "1/3", "2/3", 0.25], ["C", "2a", 0, 0, 0]], "relaxed_in": "revPBE+D3", "starting_structure": "a calculated one from the Materials Project", "before_relaxation": {"space_group": "P6_3/mmc", "cell": {"a": 3.08, "c": 13.933}, "sites": [["Ta", "4f", "1/3", "2/3", 0.5899], ["Al", "2c", "1/3", "2/3", 0.25], ["C", "2a", 0, 0, 0]]}}, "notes_on_the_results": {"notes": ["Relaxed Ta₂AlC: space group P6_3/mmc, 8 atoms in the primitive cell, 13.90 Å³ per atom, 11.97 g/cm³", "Neighbours: Ta has 3 C at 2.17 Å, 3 Al at 2.81 Å and 9 Ta (6 at 3.05 and 3 at 3.08 Å). Al has 6 Ta at 2.81 Å and 6 Al at 3.05 Å [anticuboctahedron]. C has 6 Ta at 2.17 Å [CTa₆ octahedron].", "Formation energy: −0.559 eV per atom, from bcc Ta (space group Im-3m), fcc Al (space group Fm-3m) and graphite (space group P6_3/mmc).", "Magnetism: no moments. No lower state came from starting with parallel spins.", "Band gap (revPBE+D3): none, so it is a metal. The density of states at the Fermi level, averaged over about 0.1 eV, is 0.32 per eV per atom."]}, "run_times": {"this_calculation": ["revPBE+D3 single point, 5 runs (8 atoms): from 3 s (432 k-points, light settings) to 5 s (1,024 k-points) on 4 vCPUs (AMD EPYC), summing to 20 s.", "revPBE+D3 relaxation, 2 runs (8 atoms): 5 s (432 k-points, 6 steps) and 7 s (1,024 k-points, 4 steps) on 4 vCPUs (AMD EPYC).", "revPBE+D3 single point with band energies (8 atoms, 507 k-points, bands at 164 k-points): 7 s on 4 vCPUs (AMD EPYC).", "s-dftd3, D3 dispersion energies at several volumes (8 atoms): 1 s on 4 vCPUs (Intel Xeon).", "Together these used 2.7 vCPU-minutes."]}}